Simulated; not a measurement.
{"formula": "BaPr2PdO5", "space_group": "P4/mbm", "property": "infrared spectrum", "method": {"name": "r²SCAN, from the harmonic vibrations at Γ and the Born charges", "program": "our DFT code", "known_error": "In our tests of r²SCAN on 200 measured infrared and Raman lines of 41 crystals, half of the frequencies were within 1.6% and nine in ten within 7%, soft ones worst, but no intensity was compared with a measurement; none of those tests used our PAW files with 4f in the core."}, "notes": ["By symmetry, the optical modes are 3A1g + 2B1g + 3B2g + 4Eg, seen in Raman spectra alone; 5A2u + 10Eu, seen in infrared spectra alone; and 3A1u + 2A2g + 4B1u + B2u, seen in neither.", "Only a few kinds of bond are examined in naming a mode's motion, so it may also stretch others.", "The lines are at their harmonic, transverse frequencies. Stability away from Γ wasn't calculated. Intensities are areas, averaged over directions and for a mole of the formula as it's written. A relative one has the largest as 100, and is null where symmetry forbids the line. Brackets give the direction of the field that is absorbed. Only the main shares of the kinetic energy are given.", "The remaining notes are on the crystal's structure and ground state.", "Pr is calculated as trivalent, with its 4f electrons held in the core, so their moment and levels are left out. Its PAW file is pslibrary's, regenerated with an added f projector that was set by agreement with VASP.", "Pr's filled 4f level can really lie above the anions' bands, and narrow the gap greatly.", "The gap in r²SCAN is usually too narrow, unless a real 4f level lies inside it."], "caution": "Some of these results are doubtful; see the notes after them.", "values": {"infrared_active_lines": 15, "strongest_line_cm-1": 577, "its_intensity_km_per_mol": 1489, "total_intensity_km_per_mol": 7243, "highest_polar_longitudinal_frequency_cm-1": 680, "lines": [{"frequency_cm-1": 78, "symmetry": "A1u", "relative_intensity": null, "raman_active": false, "kinetic_energy": "Ba 98%"}, {"frequency_cm-1": 81, "symmetry": "Eu (⊥ c)", "relative_intensity": 0, "raman_active": false, "kinetic_energy": "Ba 94%"}, {"frequency_cm-1": 81, "symmetry": "A2u (∥ c)", "relative_intensity": 16, "raman_active": false, "kinetic_energy": "Ba 72%"}, {"frequency_cm-1": 84, "symmetry": "Eu (⊥ c)", "relative_intensity": 8, "raman_active": false, "kinetic_energy": "Ba 77%, Pr 17%"}, {"frequency_cm-1": 88, "symmetry": "B1g", "relative_intensity": null, "raman_active": true, "kinetic_energy": "Pr 99%"}, {"frequency_cm-1": 115, "symmetry": "B1u", "relative_intensity": null, "raman_active": false, "kinetic_energy": "Pr 99%"}, {"frequency_cm-1": 120, "symmetry": "Eg", "relative_intensity": null, "raman_active": true, "kinetic_energy": "Pr 91%"}, {"frequency_cm-1": 122, "symmetry": "A1u", "relative_intensity": null, "raman_active": false, "kinetic_energy": "O 99%"}, {"frequency_cm-1": 124, "symmetry": "Eu (⊥ c)", "relative_intensity": 30, "raman_active": false, "kinetic_energy": "Pd 69%, Pr 18%", "motion": "shifts PdO₄ groups"}, {"frequency_cm-1": 158, "symmetry": "Eu (⊥ c)", "relative_intensity": 17, "raman_active": false, "kinetic_energy": "Pr 60%, Pd 32%"}, {"frequency_cm-1": 163, "symmetry": "A1g", "relative_intensity": null, "raman_active": true, "kinetic_energy": "Pr 100%"}, {"frequency_cm-1": 168, "symmetry": "B1u", "relative_intensity": null, "raman_active": false, "kinetic_energy": "Pd 73%, O 27%", "motion": "shifts PdO₄ groups"}, {"frequency_cm-1": 171, "symmetry": "A2g", "relative_intensity": null, "raman_active": false, "kinetic_energy": "Pr 79%, O 21%"}, {"frequency_cm-1": 174, "symmetry": "Eg", "relative_intensity": null, "raman_active": true, "kinetic_energy": "O 91%", "motion": "turns PdO₄ groups"}, {"frequency_cm-1": 188, "symmetry": "Eu (⊥ c)", "relative_intensity": 18, "raman_active": false, "kinetic_energy": "Pr 50%, Pd 31%, O 16%"}, {"frequency_cm-1": 198, "symmetry": "A2u (∥ c)", "relative_intensity": 6, "raman_active": false, "kinetic_energy": "O 42%, Pd 34%, Pr 23%"}, {"frequency_cm-1": 214, "symmetry": "B1g", "relative_intensity": null, "raman_active": true, "kinetic_energy": "O 99%", "motion": "turns PdO₄ groups"}, {"frequency_cm-1": 229, "symmetry": "Eg", "relative_intensity": null, "raman_active": true, "kinetic_energy": "O 100%", "motion": "turns PdO₄ groups"}, {"frequency_cm-1": 230, "symmetry": "B2u", "relative_intensity": null, "raman_active": false, "kinetic_energy": "O 100%", "motion": "bends PdO₄ groups"}, {"frequency_cm-1": 234, "symmetry": "Eu (⊥ c)", "relative_intensity": 96, "raman_active": false, "kinetic_energy": "O 77%, Pd 18%", "motion": "bends PdO₄ groups"}, {"frequency_cm-1": 238, "symmetry": "B2g", "relative_intensity": null, "raman_active": true, "kinetic_energy": "Pr 98%"}, {"frequency_cm-1": 254, "symmetry": "A2u (∥ c)", "relative_intensity": 39, "raman_active": false, "kinetic_energy": "O 65%, Pr 26%"}, {"frequency_cm-1": 279, "symmetry": "A2g", "relative_intensity": null, "raman_active": false, "kinetic_energy": "O 79%, Pr 21%", "motion": "turns PdO₄ groups"}, {"frequency_cm-1": 324, "symmetry": "Eu (⊥ c)", "relative_intensity": 28, "raman_active": false, "kinetic_energy": "O 98%", "motion": "stretches Pr–O"}, {"frequency_cm-1": 333, "symmetry": "A1u", "relative_intensity": null, "raman_active": false, "kinetic_energy": "O 99%"}, {"frequency_cm-1": 334, "symmetry": "Eu (⊥ c)", "relative_intensity": 26, "raman_active": false, "kinetic_energy": "O 84%", "motion": "bends PdO₄ groups"}, {"frequency_cm-1": 341, "symmetry": "B1u", "relative_intensity": null, "raman_active": false, "kinetic_energy": "O 87%", "motion": "bends PdO₄ groups"}, {"frequency_cm-1": 348, "symmetry": "A2u (∥ c)", "relative_intensity": 30, "raman_active": false, "kinetic_energy": "O 78%, Pd 22%", "motion": "bends PdO₄ groups"}, {"frequency_cm-1": 367, "symmetry": "A1g", "relative_intensity": null, "raman_active": true, "kinetic_energy": "O 100%", "motion": "bends PdO₄ groups"}, {"frequency_cm-1": 376, "symmetry": "B2g", "relative_intensity": null, "raman_active": true, "kinetic_energy": "O 100%", "motion": "bends PdO₄ groups"}, {"frequency_cm-1": 417, "symmetry": "Eu (⊥ c)", "relative_intensity": 2, "raman_active": false, "kinetic_energy": "O 97%", "motion": "stretches Pr–O"}, {"frequency_cm-1": 569, "symmetry": "B1u", "relative_intensity": null, "raman_active": false, "kinetic_energy": "O 85%", "motion": "stretches Pd–O antisymmetrically"}, {"frequency_cm-1": 577, "symmetry": "A2u (∥ c)", "relative_intensity": 100, "raman_active": false, "kinetic_energy": "O 88%", "motion": "stretches Pd–O antisymmetrically"}, {"frequency_cm-1": 598, "symmetry": "Eg", "relative_intensity": null, "raman_active": true, "kinetic_energy": "O 100%", "motion": "stretches Pd–O antisymmetrically"}, {"frequency_cm-1": 633, "symmetry": "Eu (⊥ c)", "relative_intensity": 70, "raman_active": false, "kinetic_energy": "O 90%", "motion": "stretches Pd–O antisymmetrically"}, {"frequency_cm-1": 670, "symmetry": "A1g", "relative_intensity": null, "raman_active": true, "kinetic_energy": "O 100%", "motion": "stretches Pd–O symmetrically"}, {"frequency_cm-1": 683, "symmetry": "B2g", "relative_intensity": null, "raman_active": true, "kinetic_energy": "O 99%", "motion": "stretches Pd–O symmetrically"}]}, "structure": {"cell": {"a": 6.822, "c": 5.936}, "sites": [["Ba", "2a", 0, 0, 0], ["Pr", "4h", 0.1724, 0.6724, 0.5], ["Pd", "2d", 0, 0.5, 0], ["O", "2b", 0, 0, 0.5], ["O", "8k", 0.3596, 0.8596, 0.2481]], "relaxed_in": "r²SCAN", "starting_structure": "a measured one from the Crystallography Open Database"}, "ground_state": {"method": "r²SCAN", "program": "our DFT code", "energy_above_hull_meV_per_atom": 0, "magnetic_order_without_4f_moments": "none"}, "notes_on_the_results": {"notes": ["The second strongest line, at 234 cm⁻¹, is 96% as strong as the strongest, so a small error could make them change places.", "The Born charges, as means over directions and each element's atoms, are 2.84 for Ba, 4.29 for Pr, 1.10 for Pd and −2.50 for O. A line's dipole needn't follow from the mean Born charges, since their principal values run from −0.71 to 2.50 for Pd and from −3.53 to −1.88 for O."]}, "run_times": {"this_property": ["Our DFT code, r²SCAN DFPT Γ-point phonons, permittivity and Born charges with their ground state (18 atoms, 48 k-points, 96-point k-mesh for the field's response in a reduced basis): 4.2 min on 16 vCPUs (AMD EPYC)."]}}